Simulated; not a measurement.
{"formula": "Sr2CaNi7B2", "space_group": "R-3m", "property": "orbital make-up of the electronic states", "method": {"name": "r²SCAN, with Löwdin's projections of the states", "program": "our DFT code", "known_error": "In our tests on 61 crystals, our DFT code and VASP agreed within 0.05 eV on a centre and 1 point on a share nine times in ten, but another choice of orbitals often changes a share by 10 to 60% of itself, and typically moves a centre by 0.1 eV, or by 0.3 for an early metal's d and 0.7 for a metal's p."}, "notes": ["Our DFT code projects the states on free atoms' orbitals, made orthogonal by Löwdin's method, and our own script averages over energy, so counts and shares are approximate.", "A shell's centre is the mean energy of the middle 80% of its filled states, over all its element's atoms, and its marks are the means around their 10% and 90% points. Its count includes its share of the bonds, so a formally empty shell has one too.", "Energies are from the Fermi level, and states are counted down to −12 eV, or −17 for B 2p. A shell may have gaps between its marks, so its centre is a mean and needn't be a level. Weight in a distant band can pull a mark far out, and the centre too.", "Densities of states are of both spins, and are converged to about 5%, except beside narrow peaks and in dips. Those at the Fermi level are averaged over about 0.1 eV, so beside a steep edge they take in its tail.", "The rest of the states lies in shells that aren't named, such as most elements' outer s, or in no orbital, as between the atoms. Most metals' empty p shells aren't projected on, so their neighbours' counts and shares take in part of that weight.", "The empty d shells of Sr and Ca are projected on for the shares, and not for the counts.", "The d shells of Sr and Ca are wide enough to take in part of the neighbours' states, so their weight at the Fermi level can be too high."], "values": {"filled_shells": {"Ni 3d": {"electrons_per_atom": 8.9, "centre_eV": -1.93, "lower_mark_eV": -3.5, "upper_mark_eV": -0.9}, "B 2p": {"electrons_per_atom": 2.9, "centre_eV": -4.25, "lower_mark_eV": -5.9, "upper_mark_eV": -1.3}}, "states_at_the_fermi_level_per_eV_per_atom": 0.2, "mean_states_per_eV_per_atom_in_ranges_from_the_fermi_level": {"−1.5 to 0 eV": 1.37, "−0.3 to 0 eV": 0.25, "0 to 0.3 eV": 0.33, "0 to 1.5 eV": 0.44}, "shares_at_the_fermi_level_percent": {"Ni 3d": 50, "Sr 4d": 17, "B 2p": 14, "Ca 3d": 3, "the rest": 16}, "states_at_the_fermi_level_per_eV_per_atom_of_its_element": {"Sr 4d": 0.2, "Ca 3d": 0.069, "Ni 3d": 0.17, "B 2p": 0.17}}, "structure": {"cell": {"a": 5.181, "c": 21.667}, "sites": [["Sr", "6c", 0, 0, 0.1437], ["Ca", "3a", 0, 0, 0], ["Ni", "3b", 0, 0, 0.5], ["Ni", "18h", 0.1611, 0.8389, 0.3951], ["B", "6c", 0, 0, 0.3297]], "relaxed_in": "r²SCAN", "starting_structure": "a calculated one, made by putting other elements into a structure from the Materials Project or the Crystallography Open Database and relaxing it with the learned potential PET-OMat"}, "ground_state": {"method": "r²SCAN", "program": "our DFT code", "energy_above_hull_meV_per_atom": 22, "magnetic_order": "none"}, "notes_on_the_results": {"notes": ["Within 1.5 eV of the Fermi level the density of states, per eV and atom and averaged over about 0.1 eV, is highest (2.80) at −1.15 eV. It stays above half of that from −2.73 to −0.88 eV, which reaches beyond those 1.5 eV. Within 1.5 eV of the Fermi level it is lowest (0.18) at −0.05 eV."]}, "run_times": {"this_property": ["Our DFT code, r²SCAN single point with density of states, 2 runs (12 atoms, 8×8×8 k-mesh, 15×15×15 k-mesh for the density of states): 37 to 40 s each on 16 vCPUs (AMD EPYC).", "Of these, the runs added for the analysis of the shells (methods run: r²SCAN) used 11 vCPU-minutes.", "Of these, the runs added for the analysis of the Fermi level (methods run: r²SCAN) used 9.9 vCPU-minutes.", "A calculation may also rest on runs that weren't added for it."]}}